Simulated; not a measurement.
{"formula": "K3NaW2O8", "space_group": "C2/c", "property": "Seebeck coefficient against doping and temperature", "of": {"carriers": "electrons"}, "method": {"name": "Boltzmann equation at a constant relaxation time, on HSE06's bands with spin–orbit coupling, as our own script fitted them to its levels and r²SCAN's", "program": "The DFT code and BoltzTraP2 26.3.1", "known_error": "In our only tests with gaps over 1 eV in r²SCAN, on three oxides and TiCoSb, whose gaps reach 2.2 eV, it fell short of all 14 measured coefficients, typically by a third."}, "notes": ["BoltzTraP2 interpolated the bands from 119 k-points that symmetry leaves distinct, and misses further points near the edges by about 2 meV.", "Each mass is that of one parabolic band with as many electrons and the same conductivity or Seebeck coefficient.", "The values without an axis are for grains of all orientations side by side. In so low a symmetry the axes are the conductivity's principal ones, which are found anew at each doping and temperature.", "While one sign of carrier conducts, the coefficient depends on how the relaxation time changes with energy, and not on its length. The second set of values has scattering in proportion to the density of states, which in doped crystals missed measurements by more, nearly always falling short, and sometimes had the wrong sign.", "The highest power factor is sought among the dopings of 10¹⁷ to 10²¹ per cm³ that give the coefficient the carriers' own sign, and leave the Fermi level within 0.5 eV of the gap.", "Doping only moves the Fermi level in the static crystal's bands, which is crude at 10²¹ per cm³. Phonon drag and polarons are left out, and whether the crystal can be so doped or so heated isn't calculated.", "The remaining notes are on the crystal's structure and ground state.", "In a wide-gap oxide of Ti, V, Nb, Ta, Mo or W, the gap in r²SCAN is typically 0 to 15% below the measured edge of absorption, by our tests."], "structure": {"cell": {"a": 10.406, "b": 6.04, "c": 15.212, "beta": 90.62}, "sites": [["K", "4e", 0, 0.066, 0.25], ["K", "8f", 0.173, 0.4726, 0.9155], ["Na", "4a", 0, 0, 0], ["W", "8f", 0.1613, 0.4751, 0.6391], ["O", "8f", 0.0721, 0.2257, 0.6243], ["O", "8f", 0.0795, 0.3111, 0.0801], ["O", "8f", 0.1759, 0.4401, 0.2505], ["O", "8f", 0.1858, 0.0529, 0.4116]], "relaxed_in": "r²SCAN", "starting_structure": "a measured one from the Crystallography Open Database"}, "values": {"net_doping_per_cm3": [1e+18, 1e+19, 1e+20, 1e+21], "seebeck_coefficient_microvolt_per_K": {"300 K": [-453, -254, -70, -29], "600 K": [-558, -362, -180, -62], "900 K": [-659, -461, -269, -110]}, "seebeck_coefficient_with_scattering_by_density_of_states_microvolt_per_K": {"300 K": [-431, -242, -26, 166], "600 K": [-516, -319, -126, 60], "900 K": [-600, -402, -205, -12]}, "seebeck_coefficient_by_axis_microvolt_per_K": {"best conducting": {"300 K": [-458, -260, -78, -35], "600 K": [-568, -371, -189, -65], "900 K": [-664, -466, -274, -110]}, "second": {"300 K": [-458, -259, -68, -22], "600 K": [-558, -361, -178, -57], "900 K": [-658, -460, -268, -110]}, "third": {"300 K": [-438, -239, -54, -29], "600 K": [-542, -345, -166, -62], "900 K": [-650, -452, -262, -113]}}, "conductivity_over_relaxation_time_1e18_per_ohm_m_s": {"300 K": [0.055, 0.58, 5.8, 12], "600 K": [0.032, 0.31, 2.5, 8.8], "900 K": [0.013, 0.13, 1.1, 6.1]}, "conductivity_over_relaxation_time_by_axis_1e18_per_ohm_m_s": {"best conducting": {"300 K": [0.062, 0.65, 7.2, 17], "600 K": [0.038, 0.38, 3.1, 12], "900 K": [0.016, 0.16, 1.4, 8.0]}, "second": {"300 K": [0.062, 0.65, 6.8, 13], "600 K": [0.036, 0.36, 2.9, 9.7], "900 K": [0.014, 0.14, 1.3, 6.9]}, "third": {"300 K": [0.042, 0.43, 3.5, 6.0], "600 K": [0.021, 0.21, 1.6, 4.9], "900 K": [0.0079, 0.078, 0.7, 3.6]}}, "fermi_level_above_the_conduction_band_bottom_eV": {"300 K": [-0.06, 0.0, 0.12, 0.22], "600 K": [-0.21, -0.09, 0.04, 0.18], "900 K": [-0.43, -0.25, -0.07, 0.12]}, "conductivity_mass_in_electron_masses": {"300 K": [0.51, 0.49, 0.48, 2.4], "600 K": [0.88, 0.9, 1.1, 3.2], "900 K": [2.2, 2.3, 2.5, 4.6]}, "seebeck_mass_in_electron_masses": {"300 K": [0.73, 0.7, 0.52, 0.98], "600 K": [0.83, 0.83, 0.87, 1.1], "900 K": [1.2, 1.2, 1.2, 1.4]}, "highest_power_factor_over_relaxation_time_1e10_W_per_m_K2_s": {"300 K": 4.7, "600 K": 8.2, "900 K": 9.9}, "doping_at_that_power_factor_per_cm3": {"300 K": 3e+19, "600 K": 1e+20, "900 K": 3e+20}, "seebeck_coefficient_at_that_power_factor_microvolt_per_K": {"300 K": -163, "600 K": -177, "900 K": -185}, "gap_of_these_bands_eV": 6.55}, "ground_state": {"method": "r²SCAN", "program": "dft", "energy_above_hull_meV_per_atom": 4, "magnetic_order": "none"}, "notes_on_the_results": {"notes": ["The bands are r²SCAN's, corrected by a fit to HSE06's own levels at 46 k-points. Near the edges the fit misses a point that is left out of it by about 15 meV, on average.", "The bands have a gap of 6.55 eV, against a gap of 5.59 eV in r²SCAN with spin–orbit coupling.", "Within 0.3 eV of their bottom, the conduction bands have minima at Γ (one valley) and at the zone-boundary point k = (0.5, 0.5, −0.5) (2 valleys, 0.19 eV higher). Here k is in the reciprocal axes of the conventional cell. Near the conduction band's bottom the fit misses one of HSE06's own levels by 96 meV, so a valley there may be only the fit's, and the electrons' masses and coefficients may be well off. Valleys with a barrier of under 15 meV between them count as one."]}, "run_times": {"this_property": ["r²SCAN+SOC single point with band energies, 7 runs (28 atoms, 24 k-points): from 19 s (bands at 4 k-points) to 1.9 min (bands at 38 k-points) on 16 vCPUs (Intel Xeon), summing to 7.6 min.", "Gaussian-process model of a hybrid's correction to the bands, 4 runs: 1 to 2 s each on 4 vCPUs (AMD EPYC), summing to 6 s.", "HSE06+SOC single point with band energies, 7 runs (28 atoms, 9 k-points, bands at 6 k-points, light settings): 1.8 to 3.2 min each on 32 vCPUs (Intel Xeon), summing to 16 min.", "BoltzTraP2, band interpolation and Boltzmann transport (28 atoms, 34 bands, 119 irreducible k-points): 5 s on 4 vCPUs (AMD EPYC).", "BoltzTraP2, band interpolation and search for valleys (28 atoms, 34 bands, 119 irreducible k-points): 2 s on 4 vCPUs (AMD EPYC).", "Together these used 11 vCPU-hours."]}}